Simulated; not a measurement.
{"material": "amorphous Si₉₅Y₅ oxynitride with 91% N", "family": "silicate glasses and oxynitrides", "design": {"base": "Si", "second": "Y", "second_percent": 5, "third": null, "third_percent": 0, "fourth": null, "fourth_percent": 0, "nitrogen": 91}, "nominal_atomic_percent": {"N": 52.4, "O": 5.18, "Si": 40.3, "Y": 2.12}, "method": "One cell of this glass, which learned potentials quenched from the melt and DFT then relaxed. One cell's values scatter about the glass's. Springs kept the hot anions from pairing. So fast a quench leaves more disorder than a real glass has, and the composition may really crystallise or unmix. VASP then calculated the cells in r²SCAN+rVV10 at one k-point, without spin. A cell counts as relaxed if no force is over 0.15 eV/Å. A learned potential proposes how the ions follow a strain or a field, and directions in which it slides are pinned. That can leave one cell's modulus a fifth too high. The moduli are Voigt's averages, an upper bound. Neighbours are counted within 1.32 times the cation's usual distance to its three nearest anions, and their means are over the cations. The mean bond length averages each kind of bond's median. The formation energy is from the elements' crystals and molecules, whose runs had their own cutoff and k-meshes, with no correction. The electrons' responses are plain r²SCAN's. The spectrum is of independent electrons on a finer mesh, with the empty bands raised by HSE06's shift. Tauc's line is fitted where α is 30,000 to 200,000 per cm, and no gap is given where it ends well below the cells' lowest transitions. The index is at 633 nm, from ε∞ in a finite field, with that spectrum's dispersion.", "check_against_measurements": {"summary": "Against measurements on dense films and bulk glasses of oxides and oxynitrides, this method's mean error, and its root-mean-square error in a change, were: density 1% low and 5% (45 cases); Young's modulus 18% low and 21% (29 cases); index 1% high and 3% (34 cases); dielectric constant κ 3% low and 37% (76 cases); Tauc gap 13% low and 23% (31 cases, and 1 with no value). Over amorphous materials of all sorts, they were 1% high and 2% for 50 bond lengths, and 1% high and 13% for 53 coordination numbers. No formation energy or thermal conductivity was compared.", "properties": {"density": {"bar": "met", "least_change_taken_as_resolved": "12%"}, "Young's modulus": {"bar": "missed, with an error in a change of 21% (23% among films), against a bar of 11% and 64% for predicting no change", "least_change_taken_as_resolved": "26%"}, "refractive index": {"bar": "missed, with an error in a change of 4.1% among films, against a bar of 3.5% and 19% for predicting no change", "least_change_taken_as_resolved": "7%"}, "dielectric constant κ": {"bar": "missed, with an error in a change of 37% (45% among films), against a bar of 15% and 90% for predicting no change", "least_change_taken_as_resolved": "45%"}, "Tauc gap": {"bar": "missed, with an error in a change of 23%, against a bar of 9% and 39% for predicting no change", "least_change_taken_as_resolved": "26%"}, "mean bond length": {"bar": "missed, with an error in a change of 2.7% among films, against a bar of 2% and 22% for predicting no change", "least_change_taken_as_resolved": "4%"}, "mean coordination number": {"bar": "missed, with an error in a change of 13% (15% among films), against a bar of 10% and 69% for predicting no change", "least_change_taken_as_resolved": "17%"}}}, "atoms_in_the_cell": {"N": 52, "O": 5, "Si": 40, "Y": 2}, "density_g_per_cm3": 3.287, "youngs_modulus_gpa": 250.493, "mean_coordination": 4.095, "mean_bond_length_angstrom": 1.768, "formation_energy_ev_per_atom": -1.267, "bulk_modulus_gpa": 174.687, "shear_modulus_gpa": 99.322, "failures": [], "structure_from_the_learned_potential": {"cubic_cell_side_angstrom": 10.218, "positions_angstrom": {"N": [[8.428, 9.073, 0.6], [5.749, 7.428, 3.552], [9.928, 0.001, 3.004], [7.739, 8.724, 3.72], [6.958, 4.254, 6.357], [9.06, 3.907, 5.002], [4.924, 2.542, 1.062], [5.944, 3.051, 3.702], [10.02, 1.204, 0.927], [4.192, 0.292, 7.104], [5.971, 3.037, 8.646], [8.028, 1.144, 4.678], [8.366, 6.641, 5.508], [4.929, 8.078, 6.304], [6.504, 10.003, 8.754], [0.852, 7.736, 1.925], [0.692, 2.019, 8.32], [2.264, 2.475, 0.536], [5.543, 5.855, 7.847], [7.848, 5.664, 2.921], [1.725, 4.278, 5.35], [3.18, 8.39, 1.631], [2.063, 6.999, 9.467], [1.694, 5.032, 1.03], [7.474, 1.566, 0.327], [0.276, 5.257, 3.054], [1.192, 2.567, 3.099], [2.263, 8.831, 7.174], [4.628, 8.183, 9.381], [0.28, 7.141, 7.419], [5.73, 2.219, 5.998], [2.972, 6.152, 6.944], [8.093, 7.448, 8.487], [9.351, 9.242, 5.891], [0.942, 7.297, 4.716], [5.92, 9.48, 1.418], [2.991, 9.227, 4.401], [8.882, 2.926, 2.513], [9.872, 3.46, 10.113], [5.429, 0.205, 3.98], [7.223, 4.006, 0.726], [9.488, 6.388, 0.139], [9.242, 4.818, 7.72], [6.589, 6.684, 0.399], [3.728, 3.451, 7.264], [2.911, 6.411, 3.546], [5.222, 5.195, 2.241], [4.148, 5.125, 9.711], [3.149, 1.753, 5.026], [3.957, 0.252, 9.997], [0.92, 9.435, 10.076], [4.912, 5.375, 5.081]], "O": [[8.37, 2.131, 7.076], [3.327, 0.852, 2.351], [0.389, 1.79, 5.5], [3.341, 3.648, 2.843], [1.587, 4.541, 8.416]], "Si": [[2.472, 5.39, 9.803], [3.606, 1.477, 0.851], [8.887, 9.832, 4.318], [6.28, 2.742, 0.089], [8.452, 5.024, 6.182], [4.64, 6.444, 6.497], [4.803, 9.837, 8.628], [4.905, 3.559, 2.414], [2.456, 4.549, 6.871], [9.418, 6.393, 8.542], [1.663, 2.62, 4.729], [0.761, 2.059, 10.043], [9.036, 2.269, 5.532], [5.796, 3.947, 5.174], [9.937, 7.622, 5.814], [0.387, 6.108, 1.51], [4.835, 4.316, 8.351], [9.972, 9.671, 1.159], [2.02, 3.545, 1.891], [8.092, 7.485, 10.193], [3.561, 9.097, 6.139], [6.768, 5.416, 1.545], [1.841, 8.189, 0.516], [6.14, 9.056, 3.083], [1.956, 7.311, 7.751], [2.227, 7.999, 3.268], [6.873, 2.789, 7.236], [9.046, 4.413, 3.355], [10.069, 1.661, 2.573], [4.59, 6.154, 3.518], [4.426, 9.026, 0.697], [0.022, 3.632, 8.479], [5.272, 6.604, 9.423], [3.672, 0.468, 3.87], [7.099, 10.117, 0.183], [7.462, 7.019, 3.958], [1.47, 5.735, 4.269], [4.073, 1.873, 6.493], [6.369, 1.527, 4.441], [8.557, 2.851, 0.832]], "Y": [[0.534, 10.032, 7.807], [7.114, 8.657, 6.974]]}}, "structure_relaxed_by_dft": {"cubic_cell_side_angstrom": 10.215, "positions_angstrom": {"N": [[8.43, 9.062, 0.609], [5.752, 7.425, 3.545], [9.93, 10.208, 3.004], [7.736, 8.724, 3.729], [6.937, 4.243, 6.374], [9.047, 3.913, 5.013], [4.918, 2.556, 1.058], [5.922, 3.041, 3.71], [9.986, 1.211, 0.928], [4.188, 0.293, 7.109], [5.974, 3.031, 8.646], [8.024, 1.14, 4.666], [8.341, 6.642, 5.522], [4.919, 8.089, 6.299], [6.523, 9.985, 8.746], [0.855, 7.747, 1.923], [0.684, 2.018, 8.307], [2.256, 2.47, 0.534], [5.559, 5.869, 7.838], [7.856, 5.673, 2.922], [1.724, 4.272, 5.348], [3.19, 8.377, 1.629], [2.059, 7.005, 9.461], [1.697, 5.033, 1.019], [7.464, 1.561, 0.331], [0.285, 5.241, 3.042], [1.196, 2.562, 3.088], [2.232, 8.84, 7.16], [4.633, 8.187, 9.381], [0.278, 7.123, 7.412], [5.737, 2.189, 5.996], [2.976, 6.159, 6.936], [8.101, 7.458, 8.485], [9.356, 9.234, 5.886], [0.921, 7.279, 4.7], [5.93, 9.477, 1.425], [2.972, 9.23, 4.397], [8.871, 2.92, 2.535], [9.874, 3.455, 10.119], [5.42, 0.193, 3.981], [7.231, 3.998, 0.741], [9.488, 6.387, 0.136], [9.238, 4.808, 7.724], [6.594, 6.681, 0.396], [3.737, 3.453, 7.248], [2.915, 6.414, 3.547], [5.225, 5.194, 2.238], [4.157, 5.137, 9.692], [3.151, 1.754, 5.017], [3.973, 0.255, 9.998], [0.93, 9.466, 10.088], [4.92, 5.383, 5.079]], "O": [[8.366, 2.115, 7.069], [3.334, 0.845, 2.342], [0.385, 1.788, 5.484], [3.334, 3.658, 2.842], [1.594, 4.55, 8.413]], "Si": [[2.483, 5.399, 9.797], [3.606, 1.487, 0.847], [8.892, 9.829, 4.32], [6.28, 2.748, 0.093], [8.426, 5.017, 6.196], [4.647, 6.449, 6.492], [4.809, 9.837, 8.625], [4.903, 3.561, 2.416], [2.462, 4.557, 6.866], [9.412, 6.384, 8.538], [1.664, 2.62, 4.716], [0.761, 2.033, 10.036], [9.026, 2.268, 5.523], [5.783, 3.941, 5.182], [9.932, 7.607, 5.811], [0.396, 6.111, 1.504], [4.851, 4.32, 8.337], [9.971, 9.669, 1.176], [2.009, 3.553, 1.887], [8.094, 7.482, 10.192], [3.542, 9.097, 6.141], [6.772, 5.416, 1.547], [1.847, 8.2, 0.509], [6.141, 9.05, 3.085], [1.951, 7.314, 7.744], [2.224, 7.998, 3.267], [6.865, 2.769, 7.234], [9.041, 4.413, 3.361], [10.064, 1.66, 2.581], [4.592, 6.151, 3.512], [4.434, 9.028, 0.704], [0.027, 3.633, 8.49], [5.282, 6.608, 9.416], [3.666, 0.468, 3.865], [7.101, 10.111, 0.189], [7.461, 7.018, 3.963], [1.476, 5.726, 4.259], [4.074, 1.871, 6.487], [6.359, 1.52, 4.437], [8.565, 2.828, 0.846]], "Y": [[0.489, 10.022, 7.802], [7.122, 8.655, 6.95]]}}, "run_times": ["melt and quench on the learned potential PET-MAD-S 1.6 (with VASP's single points, to correct its pressure), 6 runs (97 to 99 atoms): 3,987 to 5,673 s each on 4 vCPUs (AMD EPYC).", "r²SCAN+rVV10 relaxation in VASP, 6 runs (97 to 99 atoms): 184 to 588 s each on 16 vCPUs (AMD EPYC, Intel Xeon).", "r²SCAN response to a field in VASP, 3 runs (99 atoms): 752 to 1,134 s each on 16 vCPUs (AMD EPYC).", "r²SCAN+rVV10 force constants in VASP, 3 runs (99 atoms): 389 to 686 s each on 16 vCPUs (AMD EPYC, Intel Xeon).", "r²SCAN+rVV10 elastic constants in VASP, 6 runs (97 to 99 atoms): 439 to 891 s each on 16 vCPUs (AMD EPYC, Intel Xeon).", "HSE06 levels in VASP, 4 runs (99 atoms): 63 to 328 s each on 16 vCPUs (AMD EPYC).", "r²SCAN optical spectrum in VASP, 4 runs (99 atoms): 218 to 832 s each on 16 vCPUs (AMD EPYC, Intel Xeon).", "r²SCAN response to a field in VASP, with no result: 114 s on 16 vCPUs (AMD EPYC)."]}